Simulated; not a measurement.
{"material": "Pm-3m MgPd(110) on Cmcm ScGe(111)", "family": "joints between two conductors", "design": {"substrate": "ScGe", "film": "MgPd", "fit": 1}, "method": "One abrupt interface between two stoichiometric slabs in vacuum, at 0 K, with the film strained to the substrate. Indices are on the axes of each space group's standard setting. Each crystal was relaxed beforehand in r²SCAN+rVV10 in VASP. The learned potential PET-MAD ranked its faces and endings, and with D3 chose the arrangement, and but for magnetic metals and some other magnets set the film's thinning and inner displacements and each slab's far face, which DFT holds as they are. r²SCAN+rVV10 in our DFT code (PAW, 480 eV, dipole correction) relaxed up to 6 Å on each side of the interface, and the same atoms of each slab alone, for up to three pairs of endings. The values are those of the pair with the highest work of separation less the cost of its two cuts, which is the potential's less what the bare slabs gain in DFT.", "check_against_measurements": {"summary": "The works were compared with published values for 30 pairs. The 6 pairs of solid elements, whose values rest on estimated surface energies, were 0.27 J/m² off (root mean square), but the 24 of a metal on a carbide, nitride or boride, mostly measured as liquid drops and then raised by 28% (the median by which the solid metals' calculated surface energies exceed their liquids' measured surface tensions), were 1.3 J/m² too high on average, and their differences hardly beat predicting none (1.15 against 1.26 J/m²). The work functions of 41 faces, nearly all of elements, were 0.31 eV off, and 0.11 eV too low on average. Works between other compounds, and the distance, are unchecked. About a fifth of the library was added after this comparison: most of its magnets, ordered alloys and semimetals, every crystal of over 24 atoms, and those with Pr, Nd or a noble gas.", "properties": {"work of separation": {"bar": "missed, with an error in a change of 1.18 J/m², against a bar of 0.45 and 1.44 for predicting no change", "least_change_taken_as_resolved": "1.45 J/m²"}, "contact potential": {"bar": "missed, with an error in a change of 0.41 eV, against a bar of 0.30 and 0.82 for predicting no change", "least_change_taken_as_resolved": "0.45 eV"}}}, "warnings": ["Nothing tests how far the two crystals would react in time, or whether this interface could be grown. Other faces, endings or oxygen contents can give very different values."], "substrate": {"formula": "ScGe", "space_group": "Cmcm", "lattice_lengths_A": [4.009, 10.064, 3.758], "face": "(111)", "cells_in_the_ending": 1, "outer_planes_before_relaxing": "ScGe, ScGe at 0.8 Å, ScGe at 2.7 Å", "on_the_relaxed_bare_face": "each element's outermost atom lies at a depth of 0.0 Å for Ge and 0.3 Å for Sc", "bare_work_function_eV": 4.17}, "film": {"formula": "MgPd", "space_group": "Pm-3m", "lattice_lengths_A": [3.142, 3.142, 3.142], "face": "(110)", "cells_in_the_ending": 1, "outer_planes_before_relaxing": "MgPd, MgPd at 2.2 Å", "on_the_relaxed_bare_face": "each element's outermost atom lies at a depth of 0.0 Å for Mg and 0.3 Å for Pd", "note": "The lattice lengths are the unstrained crystal's, and the bare levels the strained film's.", "bare_work_function_eV": 4.06}, "fit": "2 cells of MgPd(110) on 1 of ScGe(111), with [1-1-1] along [1-10], in 28.7 Å² and 44 atoms; the film is strained by +5.0% and −2.2% in the plane and −2.0% along its normal", "values": {"work_of_separation_J_per_m2": 2.09, "shortest_distance_across_A": 2.67, "contact_potential_eV": -0.11}, "standard_errors": {}, "definitions": {"work_of_separation_J_per_m2": "The energy to part the interface into two relaxed slabs, with the film still strained.", "shortest_distance_across_A": "The shortest distance between an atom of the substrate and one of the film.", "contact_potential_eV": "The film's work function less the substrate's, on the bare faces that join."}, "search": ["the learned potential PET-MAD, with D3's dispersion, relaxed 32 placings, and has a work of separation of 2.33 J/m² for this one", "ScGe ends, before relaxing and in one cell of its face, in ScGe, ScGe at 0.8 Å, ScGe at 2.7 Å", "MgPd ends, before relaxing and in one cell of its face, in MgPd, MgPd at 2.2 Å"], "other_endings": [], "bonding": "shortest distance across 2.67 Å (Pd–Ge, the film's atom first); contacts within 1.17 times their covalent radii and 0.7 Å of both atoms' shortest: Pd–Ge 7.0 per nm² at 2.67–2.90 Å, Mg–Ge 10.5 per nm² at 2.70–2.92 Å, Pd–Sc 14.0 per nm² at 2.70–3.27 Å, Mg–Sc 10.5 per nm² at 3.14–3.24 Å", "structure": {"cell_A": [[5.417, 0.0, 0.0], [1.483, 5.291, 0.0], [0.0, 0.0, 38.4]], "symbols": "Ge Sc Sc Ge Ge Sc Sc Ge Ge Sc Sc Ge Ge Sc Sc Ge Ge Sc Sc Ge Mg Pd Mg Pd Mg Pd Mg Pd Mg Pd Mg Pd Mg Pd Mg Pd Mg Pd Mg Pd Mg Pd Mg Pd", "substrate_atoms": 20, "positions_from_the_learned_potential_A": [[4.45, 1.57, 6.98], [5.69, 4.14, 7.3], [1.67, 1.01, 7.8], [2.96, 3.48, 7.75], [4.53, 4.32, 9.74], [4.25, 1.56, 9.82], [1.7, 3.62, 10.41], [1.39, 0.86, 10.54], [3.06, 1.69, 12.34], [4.24, 4.22, 12.46], [5.62, 0.98, 13.06], [1.39, 3.5, 13.19], [3.07, 4.34, 15.0], [2.75, 1.58, 15.11], [5.61, 3.63, 15.72], [5.35, 0.87, 15.76], [1.58, 1.69, 17.73], [2.71, 4.23, 17.79], [4.23, 1.1, 18.19], [5.32, 3.7, 18.51], [4.34, 0.97, 31.42], [1.63, 0.97, 31.16], [4.1, 4.94, 29.13], [3.36, 2.29, 29.16], [4.34, 0.97, 26.98], [1.64, 0.97, 26.98], [4.11, 4.92, 24.83], [3.36, 2.28, 24.82], [4.36, 1.0, 22.61], [1.64, 0.97, 22.72], [4.06, 5.12, 20.55], [3.5, 2.51, 20.37], [2.38, 3.62, 31.42], [5.08, 3.62, 31.16], [0.65, 2.29, 29.13], [1.39, 4.94, 29.16], [2.38, 3.61, 26.98], [5.09, 3.61, 26.98], [0.65, 2.31, 24.83], [1.4, 4.95, 24.82], [2.39, 3.62, 22.66], [5.1, 3.64, 22.68], [0.79, 2.16, 20.53], [6.75, 4.82, 20.42]], "relaxed_positions_A": [[4.45, 1.57, 6.98], [5.69, 4.14, 7.3], [1.67, 1.01, 7.8], [2.96, 3.48, 7.75], [4.53, 4.32, 9.74], [4.25, 1.56, 9.82], [1.7, 3.62, 10.41], [1.39, 0.86, 10.54], [3.06, 1.69, 12.34], [4.24, 4.22, 12.46], [5.62, 0.98, 13.06], [1.39, 3.5, 13.19], [3.06, 4.36, 15.0], [2.76, 1.61, 15.13], [5.62, 3.66, 15.72], [5.35, 0.89, 15.78], [1.56, 1.69, 17.73], [2.7, 4.22, 17.79], [4.2, 1.09, 18.21], [5.31, 3.7, 18.5], [4.34, 0.96, 31.5], [1.63, 0.96, 31.25], [4.1, 4.92, 29.21], [3.36, 2.28, 29.24], [4.34, 0.96, 27.07], [1.63, 0.96, 27.07], [4.12, 4.91, 24.88], [3.36, 2.27, 24.88], [4.36, 0.98, 22.64], [1.64, 0.97, 22.74], [4.08, 5.08, 20.57], [3.52, 2.48, 20.43], [2.37, 3.6, 31.5], [5.08, 3.6, 31.25], [0.65, 2.28, 29.21], [1.39, 4.92, 29.24], [2.37, 3.6, 27.07], [5.08, 3.6, 27.07], [0.65, 2.3, 24.89], [1.4, 4.94, 24.88], [2.39, 3.61, 22.69], [5.11, 3.61, 22.71], [0.81, 2.15, 20.51], [6.77, 4.82, 20.43]], "largest_force_eV_per_A": 0.02}, "run_times": ["structure search with the learned potential PET-MAD and D3 (44 atoms): 56 s on 16 vCPUs (AMD EPYC).", "r²SCAN+rVV10 relaxation of a slab in our DFT code, 3 runs (20 to 44 atoms): 25 to 169 s each on 16 vCPUs (Intel Xeon).", "r²SCAN+rVV10 single point of a slab in our DFT code, 3 runs (20 to 44 atoms): 23 to 70 s each on 16 vCPUs (Intel Xeon)."]}